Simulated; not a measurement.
{"material": "amorphous SiO₂/largely crystalline HfO₂ with an oxide layer of 50% Sn and 50% W, at 10.9×10¹⁴ cations/cm²", "family": "thinner and thicker dipole layers between amorphous silica and largely crystalline hafnia", "design": {"dopant": "W", "codopant": "Sn", "share": 50, "cations": 12}, "added_cations_1e14_per_cm2": {"Sn": 5.44, "W": 5.44}, "method": "Learned potentials made this structure. NEP89 quenched the two films, and PET-MAD relaxed them, and then, with every mass set to 25 u, melted the middle of the stack at 5000 K, held it at 3200 K for 4.5 ps, cooled it to 1400 K in 9 ps and then to 100 K, and relaxed it. r²SCAN at 500 eV (PAW, Γ point, dipole correction) then relaxed it for up to 12 steps, towards 0.12 eV/Å. Atoms tagged 0 stayed where the potentials put them, and those tagged 2 moved as one body. The undoped stacks' and crystalline oxides' values were calculated beforehand in the DFT code, with the same PAW files. A threshold shift is the vacuum step of a blank, which is the same stack with a layer of HfO₂, less this stack's. The blank's layer has as many cations as this one. What HSE06 adds to the blank is taken from a blank with eight. No cell was tested for whether bonds still join the silica to the hafnia.", "check_against_measurements": "At this dose the method failed its check. With La, Al and Y, mean shifts from the blank were 0.37 V off, where predicting no shift gives 0.29, though the three came out in the measured order. From the stack with no layer, which wasn't the check's zero, they were 0.20 V off. The measured values were interpolated or scaled from other doses, and the other elements and quantities are unchecked at this one. No measured shift was compared for Sn. No measured shift was compared for W.", "limits": "There is no silicon channel, gate metal or fixed charge, and the layer was put at the interface by hand. The potentials have no explicit long-range electrostatics. PET-MAD's energies favour large dipoles more than r²SCAN's do, so it probably exaggerates differences between layers. The slab's free faces can set its gap. The melt's height is fixed by an assumed volume for each oxide, which the added thickness mostly repeats.", "note": "This is one small glass. Its step scatters from glass to glass by 0.6 to 1.2 V, depending on the layer, so only the mean of many is a prediction. A state's shares are as the DFT code divides it among the atoms, and another division would give other shares.", "zero_of_the_shifts": "The blank only adds HfO₂ to HfO₂, which should shift nothing, yet its vacuum step lies 0.41 ± 0.05 V from that of the stack with no layer, for an unknown cause. So the zero of these shifts is unsure by about that much, and those from the blank were mostly more negative than the measured ones.", "threshold_shift_of_all_cells_V": {"mean": -0.424, "standard_error": 0.084, "cells": 115, "mean_from_the_stack_with_no_layer": -0.031}, "r2SCAN": {"vacuum_step_hafnia_less_silica_eV": -0.84, "slab_gap_eV": 2.463, "highest_filled_state_shares": {"O": 0.95, "Si": 0.0, "Hf": 0.04, "Sn": 0.01, "W": 0.0}, "lowest_empty_state_shares": {"O": 0.4, "Si": 0.01, "Hf": 0.02, "Sn": 0.08, "W": 0.49}, "threshold_shift_V": -0.989, "largest_force_left_eV_per_angstrom": 0.484, "dopants": {"Sn": {"effective_coordination_number": 4.92, "oxygen_bond_angstrom": 2.01, "share_of_its_oxygens_on_Si": 0.25, "share_of_its_oxygens_on_Hf": 0.39}, "W": {"effective_coordination_number": 4.22, "oxygen_bond_angstrom": 1.81, "share_of_its_oxygens_on_Si": 0.08, "share_of_its_oxygens_on_Hf": 0.32}}, "Si_O_Si_bridges": 44, "oxygens_on_one_Si": 8, "O_O_bonds": 0}, "structure_from_the_learned_potentials": {"cell_angstrom": [10.5, 10.5, 32.0], "elements": "O Si O O O O Si O O O Si O O O Si O O Si O Si O Si O O O Si O Si Si O Si Si O O O O Si O O O O O Si O O O O O Si Si Si Si O O O O O O O O Si O O Si Si Si O O Si O Si O O Hf O Hf Hf Hf Hf O Hf O Hf Hf O O Hf O Hf O Hf O Hf O O Hf O O O Hf O Hf O O O O O O O O O O Hf O O O O O O O O O O O Hf Hf Hf O Hf O O Hf O O O O Hf O Hf O Hf O O O Sn O O O O O O O Sn O O O O W O O O O O O O O O Sn O O O O W O W Sn W W O O O O Sn W Sn O", "tags": "010100001001101001000101011101000010001111011110110101011011111010010011112211221221121212112222111112212221122121222111122212211112121112222121111111111111111111111111111111111111111111", "positions_angstrom": [[2.121, 7.28, 5.334], [6.466, 9.121, 9.942], [10.264, 1.556, 8.069], [5.329, 3.166, 13.436], [2.691, 8.242, 7.824], [8.355, 8.876, 6.889], [4.831, 10.38, 6.218], [0.05, 10.174, 6.108], [5.854, 1.444, 11.622], [6.27, 8.581, 8.457], [0.687, 0.964, 6.846], [2.288, 9.242, 11.098], [1.531, 2.525, 9.942], [10.127, 7.461, 5.705], [1.349, 7.98, 11.378], [0.096, 8.623, 8.121], [5.405, 4.219, 6.484], [5.049, 5.323, 10.283], [1.073, 3.748, 7.674], [0.381, 2.865, 8.828], [3.674, 9.359, 5.64], [8.605, 3.932, 10.605], [3.021, 3.514, 5.811], [7.571, 8.141, 10.677], [0.8, 4.905, 5.35], [4.935, 4.545, 14.232], [3.39, 10.459, 18.337], [4.937, 2.731, 11.921], [0.868, 6.426, 5.918], [5.346, 3.824, 10.795], [1.425, 3.586, 6.099], [3.498, 0.993, 8.441], [4.831, 1.484, 5.744], [4.603, 10.494, 7.81], [7.13, 0.085, 9.858], [6.742, 6.724, 6.727], [9.913, 8.779, 6.659], [4.023, 2.496, 8.043], [3.524, 0.661, 10.016], [1.642, 4.418, 11.936], [8.419, 0.789, 12.011], [8.057, 5.419, 10.239], [6.857, 8.356, 6.971], [3.516, 5.665, 10.62], [2.082, 6.95, 12.368], [8.856, 3.839, 12.223], [5.926, 6.288, 11.276], [1.055, 6.288, 7.537], [2.793, 5.547, 12.072], [7.5, 6.616, 11.177], [1.317, 7.613, 8.427], [9.515, 7.63, 13.184], [0.813, 2.128, 5.696], [0.067, 6.892, 14.155], [2.126, 0.716, 7.588], [3.349, 2.526, 11.87], [0.811, 1.981, 12.415], [6.137, 9.443, 5.975], [9.877, 3.802, 9.647], [1.196, 7.223, 9.968], [3.723, 10.0, 11.141], [7.708, 2.649, 10.2], [3.874, 5.318, 13.256], [5.452, 5.758, 7.097], [7.32, 1.26, 10.942], [3.242, 7.932, 6.306], [4.287, 6.706, 6.491], [5.034, 9.122, 10.723], [4.372, 2.923, 6.5], [5.309, 5.519, 8.704], [1.8, 2.844, 11.521], [8.431, 6.519, 12.566], [4.311, 4.339, 23.014], [0.846, 6.162, 21.31], [2.557, 3.46, 24.645], [4.308, 4.874, 25.131], [0.637, 10.423, 16.183], [2.489, 3.47, 22.449], [4.307, 10.121, 25.144], [6.062, 5.986, 24.85], [4.033, 5.838, 20.345], [9.556, 3.456, 24.649], [0.807, 4.871, 25.131], [2.489, 8.667, 22.554], [2.767, 2.509, 17.197], [2.557, 0.734, 24.848], [8.016, 6.103, 20.972], [4.306, 8.747, 26.616], [9.542, 3.562, 22.56], [7.804, 3.498, 26.603], [6.102, 8.338, 22.504], [8.54, 3.126, 18.033], [9.558, 2.205, 26.232], [2.557, 8.708, 24.661], [4.304, 3.502, 26.601], [0.808, 10.119, 25.144], [7.718, 1.32, 19.574], [7.008, 7.009, 19.345], [0.86, 4.79, 23.03], [9.561, 8.681, 22.439], [2.476, 8.443, 14.464], [7.809, 4.872, 25.134], [0.807, 6.306, 26.661], [3.719, 5.415, 18.427], [4.308, 1.063, 26.661], [6.055, 3.461, 24.647], [6.055, 8.709, 24.661], [1.321, 7.179, 19.456], [5.79, 9.514, 17.936], [0.808, 1.061, 26.662], [0.81, 3.5, 26.601], [4.36, 9.393, 22.907], [2.558, 7.452, 26.24], [0.585, 2.311, 22.616], [7.813, 6.305, 26.664], [9.557, 0.728, 24.853], [6.06, 0.734, 24.85], [0.717, 7.517, 22.792], [5.704, 6.626, 21.527], [2.831, 1.746, 21.606], [0.874, 10.008, 23.004], [9.559, 5.984, 24.846], [9.556, 8.705, 24.659], [4.308, 6.307, 26.66], [6.152, 3.618, 22.391], [7.806, 10.119, 25.146], [6.058, 2.209, 26.231], [8.476, 8.567, 14.014], [1.087, 0.846, 21.331], [10.139, 1.379, 16.911], [2.011, 9.517, 20.685], [2.558, 2.21, 26.23], [7.658, 9.858, 23.026], [2.556, 5.986, 24.845], [7.918, 7.398, 22.611], [10.463, 0.099, 14.351], [9.575, 0.921, 18.712], [7.808, 1.06, 26.666], [9.559, 7.452, 26.24], [0.808, 8.747, 26.616], [6.059, 7.455, 26.242], [5.903, 1.822, 21.376], [7.803, 8.746, 26.617], [2.918, 6.955, 21.708], [3.902, 9.959, 14.537], [7.453, 7.893, 16.803], [5.534, 8.779, 14.724], [6.408, 5.291, 14.308], [10.382, 8.339, 12.009], [9.754, 4.907, 21.079], [2.312, 4.706, 20.843], [7.629, 10.481, 15.839], [7.608, 0.659, 21.491], [9.619, 7.408, 20.845], [9.502, 10.36, 21.161], [0.281, 1.876, 19.86], [3.819, 7.974, 19.391], [7.249, 8.895, 15.371], [4.931, 0.779, 15.709], [0.814, 9.91, 18.311], [6.659, 9.349, 20.677], [8.609, 9.525, 18.605], [2.292, 8.018, 17.07], [2.576, 0.278, 15.825], [4.98, 4.048, 20.536], [3.878, 10.471, 12.681], [10.5, 8.448, 16.131], [2.807, 4.513, 17.012], [7.771, 4.798, 22.995], [7.402, 4.117, 20.639], [0.782, 4.278, 17.558], [8.047, 2.241, 22.62], [9.497, 4.502, 17.426], [4.299, 4.295, 15.673], [1.382, 7.464, 15.486], [6.347, 2.824, 19.564], [3.983, 1.18, 17.227], [2.214, 8.616, 18.928], [8.686, 2.632, 14.602], [1.895, 5.748, 15.697], [5.302, 2.112, 18.068], [9.112, 5.759, 18.533], [9.658, 1.517, 13.323], [7.032, 8.761, 18.876], [8.146, 4.417, 14.042], [8.984, 5.105, 15.753]]}, "structure_after_r2SCAN": {"cell_angstrom": [10.5, 10.5, 32.0], "elements": "O Si O O O O Si O O O Si O O O Si O O Si O Si O Si O O O Si O Si Si O Si Si O O O O Si O O O O O Si O O O O O Si Si Si Si O O O O O O O O Si O O Si Si Si O O Si O Si O O Hf O Hf Hf Hf Hf O Hf O Hf Hf O O Hf O Hf O Hf O Hf O O Hf O O O Hf O Hf O O O O O O O O O O Hf O O O O O O O O O O O Hf Hf Hf O Hf O O Hf O O O O Hf O Hf O Hf O O O Sn O O O O O O O Sn O O O O W O O O O O O O O O Sn O O O O W O W Sn W W O O O O Sn W Sn O", "tags": "010100001001101001000101011101000010001111011110110101011011111010010011112211221221121212112222111112212221122121222111122212211112121112222121111111111111111111111111111111111111111111", "positions_angstrom": [[2.121, 7.28, 5.334], [6.359, 9.196, 9.924], [10.264, 1.556, 8.069], [5.197, 3.375, 13.392], [2.691, 8.242, 7.824], [8.355, 8.876, 6.889], [4.831, 10.38, 6.218], [0.05, 10.174, 6.108], [5.732, 1.621, 11.616], [6.27, 8.581, 8.457], [0.687, 0.964, 6.846], [2.174, 9.371, 11.097], [1.492, 2.526, 9.964], [10.127, 7.461, 5.705], [1.214, 8.117, 11.354], [0.096, 8.623, 8.121], [5.405, 4.219, 6.484], [4.949, 5.41, 10.266], [1.073, 3.748, 7.674], [0.381, 2.865, 8.828], [3.674, 9.359, 5.64], [8.483, 4.03, 10.453], [3.021, 3.514, 5.811], [7.447, 8.235, 10.707], [0.8, 4.905, 5.35], [4.746, 4.736, 14.198], [3.406, 10.876, 18.206], [4.72, 2.824, 11.943], [0.868, 6.426, 5.918], [4.897, 3.877, 10.732], [1.425, 3.586, 6.099], [3.498, 0.993, 8.441], [4.831, 1.484, 5.744], [4.603, 10.494, 7.81], [6.928, 0.198, 9.828], [6.742, 6.724, 6.727], [9.913, 8.779, 6.659], [4.023, 2.496, 8.043], [3.512, 0.722, 10.015], [1.665, 4.594, 11.684], [8.312, 1.008, 11.847], [8.147, 5.592, 10.079], [6.857, 8.356, 6.971], [3.526, 6.094, 10.591], [1.9, 7.101, 12.394], [8.598, 3.948, 12.085], [6.002, 6.144, 11.286], [1.055, 6.288, 7.537], [2.713, 5.783, 11.976], [7.503, 6.68, 11.096], [1.317, 7.613, 8.427], [9.362, 7.85, 13.114], [0.813, 2.128, 5.696], [-0.052, 7.304, 14.149], [2.126, 0.716, 7.588], [3.147, 2.491, 12.05], [0.548, 2.36, 12.44], [6.137, 9.443, 5.975], [9.804, 3.748, 9.608], [1.154, 7.287, 9.974], [3.651, 10.044, 11.128], [7.456, 2.836, 10.039], [3.732, 5.497, 13.184], [5.452, 5.758, 7.097], [7.141, 1.442, 10.839], [3.242, 7.932, 6.306], [4.287, 6.706, 6.491], [4.911, 9.112, 10.659], [4.372, 2.923, 6.5], [5.309, 5.519, 8.704], [1.687, 2.971, 11.526], [8.394, 6.59, 12.525], [4.288, 4.91, 22.791], [0.802, 6.722, 21.168], [2.526, 4.06, 24.478], [4.276, 5.474, 24.964], [0.485, 10.901, 16.096], [2.453, 4.066, 22.314], [4.276, 10.721, 24.977], [6.03, 6.586, 24.683], [3.997, 6.366, 20.188], [9.525, 4.056, 24.482], [0.776, 5.471, 24.964], [2.473, 9.207, 22.402], [2.654, 2.904, 17.305], [2.526, 1.334, 24.681], [7.946, 6.665, 20.966], [4.275, 9.347, 26.449], [9.489, 4.119, 22.384], [7.772, 4.098, 26.436], [6.069, 8.92, 22.365], [8.006, 4.045, 17.821], [9.527, 2.805, 26.066], [2.525, 9.308, 24.494], [4.272, 4.102, 26.434], [0.777, 10.719, 24.977], [7.815, 1.931, 19.398], [7.012, 7.398, 19.222], [0.805, 5.379, 22.864], [9.531, 9.262, 22.287], [2.246, 8.936, 14.332], [7.778, 5.472, 24.967], [0.776, 6.906, 26.494], [3.551, 5.898, 18.277], [4.277, 1.663, 26.494], [6.023, 4.061, 24.48], [6.024, 9.309, 24.494], [1.269, 7.724, 19.308], [5.737, 9.873, 17.797], [0.777, 1.662, 26.495], [0.779, 4.1, 26.434], [4.33, 9.966, 22.741], [2.526, 8.053, 26.073], [0.556, 2.898, 22.435], [7.782, 6.905, 26.497], [9.526, 1.328, 24.686], [6.028, 1.334, 24.683], [0.684, 8.105, 22.623], [5.699, 7.186, 21.419], [2.877, 2.345, 21.507], [0.857, 10.582, 22.833], [9.527, 6.584, 24.679], [9.524, 9.305, 24.492], [4.276, 6.907, 26.493], [6.127, 4.136, 22.196], [7.775, 10.719, 24.979], [6.026, 2.81, 26.064], [8.206, 8.747, 13.806], [1.166, 1.43, 21.211], [9.901, 1.783, 16.878], [2.05, 10.069, 20.528], [2.527, 2.81, 26.063], [7.622, 10.46, 22.835], [2.525, 6.586, 24.678], [7.888, 7.996, 22.552], [10.211, 0.432, 14.301], [9.652, 1.222, 18.733], [7.776, 1.66, 26.499], [9.528, 8.052, 26.073], [0.776, 9.347, 26.449], [6.028, 8.055, 26.075], [5.908, 2.39, 21.112], [7.772, 9.346, 26.45], [2.896, 7.486, 21.58], [3.746, 10.344, 14.535], [7.384, 8.286, 16.68], [5.282, 9.06, 14.769], [6.189, 5.514, 14.319], [10.212, 8.489, 11.884], [9.728, 5.478, 20.897], [2.283, 5.258, 20.682], [7.44, 10.804, 15.504], [7.57, 1.23, 21.285], [9.538, 7.968, 20.722], [9.494, 10.919, 20.959], [0.384, 2.37, 19.679], [3.812, 8.407, 19.256], [7.056, 9.186, 15.216], [4.813, 1.219, 15.591], [0.781, 10.382, 18.2], [6.661, 9.844, 20.5], [8.552, 9.933, 18.439], [2.286, 8.583, 16.938], [2.42, 0.807, 15.697], [5.057, 4.637, 20.256], [3.92, 10.512, 12.635], [10.396, 8.9, 16.12], [2.592, 4.883, 16.972], [7.741, 5.374, 22.845], [7.454, 4.642, 20.586], [0.548, 4.523, 17.245], [8.007, 2.778, 22.485], [9.317, 5.059, 17.11], [4.03, 4.462, 15.599], [1.252, 7.936, 15.438], [6.484, 3.485, 19.284], [3.949, 1.661, 17.153], [2.232, 9.11, 18.796], [8.412, 2.951, 14.526], [1.814, 6.247, 15.714], [5.289, 2.541, 17.974], [9.291, 6.53, 17.974], [9.373, 1.816, 13.261], [6.996, 9.154, 18.731], [7.909, 4.704, 13.855], [8.892, 5.54, 15.388]]}, "run_times": ["melt and quench of 2 cells with the learned potential PET-MAD, 64 runs (186 atoms): 2,515 to 9,291 s each on 4 vCPUs (AMD EPYC, Intel Xeon).", "r²SCAN relaxation, 127 runs (186 atoms): 167 to 864 s each on 16 vCPUs (AMD EPYC, Intel Xeon).", "HSE06 single point, 4 runs (186 atoms): 613 to 890 s each on 16 vCPUs (AMD EPYC)."]}